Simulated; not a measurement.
{"formula": "BaNiUS4", "space_group": "P-1", "property": "effective masses", "method": {"name": "r²SCAN without spin–orbit coupling or phonons, as the bare bands' conductivity masses, averaged over each edge's carriers at 300 K", "program": "The DFT code and BoltzTraP2 26.3.1", "known_error": "We have no test on magnets or on f bands, whose masses depend strongly on the functional."}, "notes": ["A carrier's mass is the harmonic mean over directions.", "The distance to the next band is the least at one k-point, among the states within 0.1 eV of the edge.", "A density-of-states mass is that of one band with both spins which would hold as many carriers.", "The moments are held in their order, which a real crystal may have lost at 300 K. Another order, even of nearly the same energy, can halve or double a heavy mass.", "In reality an actinide's 5f bands are much changed by spin–orbit coupling and by correlation, which are left out, so the figures for any edge that is made of them are only a rough guide.", "Coordinates of k are in the reciprocal axes of the conventional cell.", "The remaining notes are on the crystal's structure and ground state.", "A partly filled 5f shell has several states in r²SCAN, and a calculation can end in one that is up to 0.1 eV per atom above the lowest, with another gap and another ranking of the magnetic orders. An order of the 5f electrons can distort a crystal far more here than it really does: in our tests it strained a cubic one by 3.5%.", "The ground state's moments on uranium are the spins alone, without the orbital moments that spin–orbit coupling brings. The real moments on uranium, and their order, may be quite different, or they may vanish.", "r²SCAN puts the filled 5f levels of uranium too high and the empty ones too low, so the real gap may be much wider than r²SCAN's.", "The ground state's two gaps alone don't show whether spin–orbit coupling has inverted the bands.", "r²SCAN can choose the wrong magnetic order, or give one to a crystal that really has none."], "caution": "Some of these results are doubtful; see the notes after them.", "structure": {"cell": {"a": 6.289, "b": 6.503, "c": 8.532, "alpha": 88.52, "beta": 70.78, "gamma": 84.28}, "sites": [["Ba", "2i", 0.2502, 0.2485, 0.4369], ["Ni", "2i", 0.2254, 0.7423, 0.1796], ["U", "2i", 0.2339, 0.2104, 0.9377], ["S", "2i", 0.0059, 0.5026, 0.7978], ["S", "2i", 0.0336, 0.9858, 0.7742], ["S", "2i", 0.4222, 0.7469, 0.3515], ["S", "2i", 0.443, 0.7835, 0.9209]], "relaxed_in": "r²SCAN", "starting_structure": "a calculated one from the Alexandria database"}, "values": {"electron_mass_mₑ": 2.3, "electron_masses_by_direction_mₑ": {"at 8° from the normal to the bc plane": 1.0, "at 2° from b": 5.8, "at 7° from c": 7.8}, "electron_density_of_states_mass_mₑ": 5.1, "effective_density_of_conduction_states_at_300_K_per_cm3": 2.9e+20, "conduction_bottom_at": "near k = (0.38, 0, 0.5)", "distance_to_the_next_conduction_band_of_its_spin_eV": 0.02, "distance_to_the_conduction_bottom_of_the_other_spin_eV": 1.09, "hole_mass_mₑ": 2.4, "hole_masses_by_direction_mₑ": {"at 10° from a": 1.0, "at 5° from [01−1]": 4.6, "at 15° from [1−1−1]": 23}, "hole_density_of_states_mass_mₑ": 2.8, "effective_density_of_valence_states_at_300_K_per_cm3": 1.2e+20, "valence_top_at": "zone-boundary point k = (0.5, 0.5, 0)", "distance_to_the_next_valence_band_of_its_spin_eV": 0.03, "distance_to_the_valence_top_of_the_other_spin_eV": 0.15}, "ground_state": {"method": "r²SCAN", "program": "dft", "energy_above_hull_meV_per_atom": 59, "magnetic_order": "ferrimagnetic"}, "notes_on_the_results": {"notes": ["HSE06 puts the conduction bottom at zone-boundary point k = (0, 0.5, 0), so the electrons' masses may differ from these.", "HSE06 puts the valence top at Γ, so the holes' masses may differ from these.", "The gap of these bands, 0.20 eV, is well under HSE06's, 1.49, so their edges may be other states than the real ones, or have other shapes.", "The real crystal may be a metal, without these band edges.", "The remaining notes are on the crystal's structure and ground state.", "The crystal's relaxation began in space group P2_1/m with 14 atoms in the primitive cell, and didn't keep that symmetry."]}, "run_times": {"this_property": ["r²SCAN single point with band energies, 6 runs (14 atoms, 144 k-points, spin-polarised): from 28 s (bands at 99 k-points) to 2.2 min (bands at 306 k-points) on 16 vCPUs, summing to 5.8 min.", "BoltzTraP2, band interpolation and Boltzmann transport (14 atoms, 12 bands, 629 irreducible k-points): 13 s on 4 vCPUs (AMD EPYC).", "Together these used 94 vCPU-minutes."]}}